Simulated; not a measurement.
{"formula": "Hf2Ni2AlBi", "space_group": "I-42d", "property": "infrared spectrum", "method": {"name": "r²SCAN, from the harmonic vibrations at Γ and the Born charges", "program": "dft", "known_error": "In our tests of r²SCAN on 200 measured infrared and Raman lines of 41 crystals, half of the frequencies were within 1.6% and nine in ten within 7%, soft ones worst, but no intensity was compared with a measurement."}, "notes": ["By symmetry, the optical modes are 2A1 + 4B1, seen in Raman spectra alone; 4B2 + 10E, seen in both Raman and infrared spectra; and 3A2, seen in neither.", "Only a few kinds of bond are examined in naming a mode's motion, so it may also stretch others.", "The lines are at their harmonic, transverse frequencies. Stability away from Γ wasn't calculated. Intensities are areas, averaged over directions and for a mole of the formula as it's written. A relative one has the largest as 100, and is null where symmetry forbids the line. Brackets give the direction of the field that is absorbed. Only the main shares of the kinetic energy are given.", "The values leave out spin–orbit coupling.", "The remaining notes are on the crystal's structure and ground state.", "Without spin–orbit coupling, the gap in r²SCAN of a compound of Pb, Bi or Po can be far wider than the real one, as it is in PbTe and Bi₂Te₃."], "caution": "Some of these results are doubtful; see the notes after them.", "structure": {"cell": {"a": 6.054, "c": 12.095}, "sites": [["Hf", "8c", 0, 0, 0.242], ["Ni", "8d", 0.2377, 0.25, 0.125], ["Al", "4a", 0, 0, 0], ["Bi", "4b", 0, 0, 0.5]], "relaxed_in": "r²SCAN", "starting_structure": "a calculated one from the Open Quantum Materials Database"}, "values": {"infrared_active_lines": 14, "strongest_line_cm-1": 212, "its_intensity_km_per_mol": 391, "total_intensity_km_per_mol": 1758, "highest_polar_longitudinal_frequency_cm-1": 315, "lines": [{"frequency_cm-1": 75, "symmetry": "B1", "relative_intensity": null, "raman_active": true, "kinetic_energy": "Hf 50%, Bi 47%"}, {"frequency_cm-1": 76, "symmetry": "E (⊥ c)", "relative_intensity": 0, "raman_active": true, "kinetic_energy": "Hf 54%, Bi 43%"}, {"frequency_cm-1": 89, "symmetry": "E (⊥ c)", "relative_intensity": 0, "raman_active": true, "kinetic_energy": "Hf 75%, Bi 21%"}, {"frequency_cm-1": 103, "symmetry": "E (⊥ c)", "relative_intensity": 0, "raman_active": true, "kinetic_energy": "Hf 75%, Bi 19%"}, {"frequency_cm-1": 125, "symmetry": "B2 (∥ c)", "relative_intensity": 0, "raman_active": true, "kinetic_energy": "Bi 67%, Hf 26%"}, {"frequency_cm-1": 129, "symmetry": "A2", "relative_intensity": null, "raman_active": false, "kinetic_energy": "Hf 98%"}, {"frequency_cm-1": 131, "symmetry": "A1", "relative_intensity": null, "raman_active": true, "kinetic_energy": "Hf 98%"}, {"frequency_cm-1": 143, "symmetry": "B1", "relative_intensity": null, "raman_active": true, "kinetic_energy": "Bi 50%, Hf 45%"}, {"frequency_cm-1": 150, "symmetry": "E (⊥ c)", "relative_intensity": 1, "raman_active": true, "kinetic_energy": "Hf 43%, Bi 33%, Ni 24%"}, {"frequency_cm-1": 169, "symmetry": "E (⊥ c)", "relative_intensity": 2, "raman_active": true, "kinetic_energy": "Hf 45%, Bi 34%, Ni 19%"}, {"frequency_cm-1": 183, "symmetry": "E (⊥ c)", "relative_intensity": 42, "raman_active": true, "kinetic_energy": "Ni 73%, Hf 19%"}, {"frequency_cm-1": 193, "symmetry": "B2 (∥ c)", "relative_intensity": 91, "raman_active": true, "kinetic_energy": "Ni 82%, Hf 17%"}, {"frequency_cm-1": 201, "symmetry": "A2", "relative_intensity": null, "raman_active": false, "kinetic_energy": "Ni 100%"}, {"frequency_cm-1": 212, "symmetry": "A1", "relative_intensity": null, "raman_active": true, "kinetic_energy": "Ni 98%", "motion": "stretches Ni–Bi"}, {"frequency_cm-1": 212, "symmetry": "E (⊥ c)", "relative_intensity": 100, "raman_active": true, "kinetic_energy": "Ni 76%", "motion": "stretches Ni–Bi"}, {"frequency_cm-1": 226, "symmetry": "B1", "relative_intensity": null, "raman_active": true, "kinetic_energy": "Ni 96%", "motion": "stretches Ni–Bi"}, {"frequency_cm-1": 234, "symmetry": "E (⊥ c)", "relative_intensity": 78, "raman_active": true, "kinetic_energy": "Ni 80%", "motion": "stretches Ni–Bi"}, {"frequency_cm-1": 241, "symmetry": "A2", "relative_intensity": null, "raman_active": false, "kinetic_energy": "Ni 98%", "motion": "stretches Ni–Bi"}, {"frequency_cm-1": 245, "symmetry": "B2 (∥ c)", "relative_intensity": 41, "raman_active": true, "kinetic_energy": "Ni 92%", "motion": "stretches Ni–Bi"}, {"frequency_cm-1": 286, "symmetry": "E (⊥ c)", "relative_intensity": 18, "raman_active": true, "kinetic_energy": "Al 92%"}, {"frequency_cm-1": 291, "symmetry": "E (⊥ c)", "relative_intensity": 58, "raman_active": true, "kinetic_energy": "Al 88%"}, {"frequency_cm-1": 312, "symmetry": "B2 (∥ c)", "relative_intensity": 18, "raman_active": true, "kinetic_energy": "Al 94%"}, {"frequency_cm-1": 326, "symmetry": "B1", "relative_intensity": null, "raman_active": true, "kinetic_energy": "Al 94%"}]}, "ground_state": {"method": "r²SCAN", "program": "dft", "energy_above_hull_meV_per_atom": 4, "magnetic_order": "none"}, "notes_on_the_results": {"notes": ["The second strongest line, at 193 cm⁻¹, is 91% as strong as the strongest, so a small error could make them change places.", "The Born charges, as means over directions and each element's atoms, are 2.62 for Hf, −3.67 for Ni, 1.18 for Al and 0.92 for Bi. A line's dipole needn't follow from the mean Born charges, since their principal values run from 2.12 to 3.10 for Hf."]}, "run_times": {"this_property": ["r²SCAN DFPT Γ-point phonons, permittivity and Born charges with their ground state (12 atoms, 200 k-points, further k-points of its own for the field's response): 4.8 min on 16 vCPUs (AMD EPYC)."]}}